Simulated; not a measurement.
{"what": "The passage of one Ne atom from the gas through graphene with a six-atom hole (one ring) whose 6 rim atoms are replaced by N.", "series": ["Gases through graphene with a six-atom hole (one ring) whose 6 rim atoms are replaced by N (the gas changes)", "Ne through openings in graphene (the opening changes)"], "method": "Plane-wave PAW DFT in VASP 6.6.1, with Gaussian smearing of 0.05 eV, and a correction of the energy for the cell's dipole. Structures, and every value that names no other method, are from r²SCAN+rVV10 on a shifted 2×2 k-mesh, at its own lattice constant. Structures, paths and vibrations are on quicker settings (450 eV, coarser grids and softer datasets), and the values under energies are single points at 500 eV. At each minimum and top the next lower total moment was tried too. So was the next higher, if the free guest and the empty sheet have that much, if moments were opposed, or if the gap for turning a spin was under 1.2 eV. Where a low-lying state had two or more unpaired electrons on separate atoms, one start with those opposed was tried as well. The values of HSE06+D3(BJ), rev-vdW-DF2, RPBE+D3(0) are single points at those structures, from r²SCAN+rVV10's lowest spin state and any of another total within 0.4 eV, and not their own minima or saddles. D3 is added by the library dftd3, with no three-body term. Each value under energies includes the change that r²SCAN+rVV10 gave on a shifted 4×4 k-mesh. The periodic cell is neutral, with one guest, and the sheet free-standing, with no substrate or field. Spin is collinear, with no spin–orbit coupling. Energies are static, with no zero-point or thermal terms, except where they say so.", "search": "The learned potential PET-MAD-S 1.6 proposed the structures. It relaxed the gas from 36 random places and turns within the sheet, each at a fixed height and within 3.0 Å of the defect's middle, and from ten above it. From 1 of the lowest of those in which the gas and the sheet stayed whole, it pulled the gas out to both sides, which gave 1 whole way through. r²SCAN+rVV10 followed the lowest from end to end, by our own optimiser: each image was relaxed across the path, with a spring to its proposed place, and the saddles of any highest humps were then converged with no spring. A saddle's order was tested only in the gas's own vibrations. Minima were relaxed in r²SCAN+rVV10 with every atom free and the cell fixed. No way was tried on which the gas comes out in pieces or changes atoms with the sheet, and reactions weren't searched for, so a lower route or minimum may exist.", "lab_check": "This kind missed four of its five marks against measurements, in r²SCAN+rVV10, one of them only for want of two rates. The barriers out of bilayer silica's cage for Ar, Kr and Xe are 1% under, 11% over and 22% over those that we infer from release temperatures on Ru (Zhong et al., Adv. Funct. Mater. 29, 1806583), so their rise from Ar to Xe is 57% too steep. Ten wells on graphene are 19% deeper in all than values scaled from graphite's, and neon's twice as deep. Three wells' heights are within 4%. Of twelve measured limits on rates through perfect sheets, ten are met, and for two we have no rate. We found no measured barrier for a known vacancy, boundary or hole, so those are unchecked.", "known_errors": "The search can miss a lower path or minimum. Eight random cases were searched again, harder and from another seed: seven gave the same within 2 meV, and one a top 16% higher. In cells 1.8 times as large, three cases on graphene and h-BN had tops and wells within 7%. The other functionals are at the main one's lattice constant, so part of their spread is strain. In graphene and h-BN, RPBE gains about 0.8 eV for each Å by which the sheet's bonds lengthen in all, which can be most of a low barrier, and rev-vdW-DF2 a third of that. On the chalcogenides that turns the relaxations' noise into up to 0.01 eV, or all of helium's well. ", "definitions": "Energies count from the free, relaxed gas and the empty sheet, unless they say otherwise. The path runs from above the sheet to below it. A height is that of the gas's centre of mass over the sheet's middle plane, as that lies about the opening. A well is a minimum in which the gas is whole, and none of its atoms lies within 1.2 times their covalent radii's sum of one of the sheet's. A minimum that fails that test counts as bonded, but for a noble gas's. The energy that is simply called the well's is that of the lowest before the path's first hump, or where the faces are alike, of any deeper one after its last, whose mirror image would come first. One within the opening is any between the first and last humps, and can lie outside the sheet. The contacts are the shortest, and the tightest for the atoms' covalent radii, and needn't be whole shells. An element's widening is the mean move, away from the gas and within the sheet's plane, of its atom that is nearest to the gas and any up to 0.3 Å further.", "empty_sheet": {"cell": "C60N6", "lattice_constant_A": 2.456, "faces_are_alike": true, "widest_straight_channel_radius_to_the_nuclei_A": 2.84, "buckling_A": 0.0, "cell_moment_muB": 0, "about": "It was relaxed from the lowest form that an earlier search, in our DFT code, had found from starts near the plain cut. One whose atoms have hopped to other sites could be lower.", "largest_move_as_the_opening_relaxed_A": 0.07}, "free_gas": {"moment_muB": 0}, "energies": {"top_over_the_free_gas_eV": {"r²SCAN+rVV10": 0.043, "HSE06+D3(BJ)": 0.116, "rev-vdW-DF2": 0.135, "RPBE+D3(0)": 0.182}, "well_over_the_free_gas_eV": {"r²SCAN+rVV10": -0.083, "HSE06+D3(BJ)": -0.048, "rev-vdW-DF2": -0.049, "RPBE+D3(0)": -0.044}, "top_over_the_well_eV": {"r²SCAN+rVV10": 0.126, "HSE06+D3(BJ)": 0.164, "rev-vdW-DF2": 0.184, "RPBE+D3(0)": 0.226}}, "agreement": {"top_over_the_free_gas": "The 4 functionals span 0.14 eV (323% of r²SCAN+rVV10's value), and agree on the sign.", "well_over_the_free_gas": "The 4 functionals span 0.039 eV (47% of r²SCAN+rVV10's value), and agree on the sign."}, "the_gas's_vibrations_per_cm": {"about": "Harmonic, with the sheet held still, and negative where imaginary. Those under about 100 are within the noise.", "at_the_top": [136, 156], "along_the_path": -69}, "what_zero_point_energy_would_add_to_the_top_eV": 0.018, "rates": {"about": "Passages a second through one opening, from the gas at 1 bar, by harmonic transition-state theory with no tunnelling: the prefactor times exp(−top/kT). The prefactor has the ideal gas's free energy, and its vibrations and zero-point energy, free and at the top, with the sheet held still and soft or imaginary modes taken as at least 50 cm⁻¹. It counts one saddle, however many alike there are, and assumes that the opening is empty, so it's rough, by a factor of ten or more. A method whose rate would exceed that at which the gas arrives at the channel is left out.", "at_25_C": {"the_gas's_entropy_J_per_mol_K": 146, "log10_of_arrivals_per_s": 8.9, "log10_of_the_prefactor_per_s": 6.5, "log10_of_the_rate_per_s": {"r²SCAN+rVV10": 5.8, "HSE06+D3(BJ)": 4.6, "rev-vdW-DF2": 4.2, "RPBE+D3(0)": 3.4}, "spread_in_decades": 2.3}, "at_400_C": {"the_gas's_entropy_J_per_mol_K": 163, "log10_of_arrivals_per_s": 8.8, "log10_of_the_prefactor_per_s": 6.7, "log10_of_the_rate_per_s": {"r²SCAN+rVV10": 6.4, "HSE06+D3(BJ)": 5.8, "rev-vdW-DF2": 5.7, "RPBE+D3(0)": 5.4}, "spread_in_decades": 1.0}}, "well_before_the_top": {"height_A": 1.64, "from_the_axis_A": 0.01, "closest_contacts_A": ["Ne to N 3.27", "Ne to N 3.27", "Ne to N 3.27", "Ne to N 3.28", "Ne to N 3.29", "Ne to N 3.29"], "bader_charge_e": -0.01, "largest_move_of_a_sheet_atom_A": 0.0, "cell_moment_muB": 0}, "top_of_the_path": {"height_A": 0.0, "from_the_axis_A": 0.0, "closest_contacts_A": ["Ne to N 2.84", "Ne to N 2.84", "Ne to N 2.84", "Ne to N 2.84", "Ne to N 2.84", "Ne to N 2.84"], "bader_charge_e": -0.03, "widening_A": {"N": 0.0}, "largest_move_of_a_sheet_atom_A": 0.01, "cell_moment_muB": 0, "energy_of_deforming_the_sheet_alone_eV": 0.0}, "path": {"about": "In r²SCAN+rVV10 on the quicker settings and the coarser mesh, with the smearing's entropy. Here energies count from the first image, in which the gas is already near the sheet, at about -0.03 eV from the free gas. The images include the saddles that were climbed. The others are only roughly relaxed, on springs, and can lie a few per cent over those. Of two humps that mirror each other only one was climbed.", "images_height_A": [3.0, 2.45, 1.9, 1.36, 0.82, 0.0, -0.82, -1.36, -1.9, -2.45, -3.0], "images_eV": [0.0, -0.02, -0.04, -0.04, 0.01, 0.08, 0.01, -0.04, -0.04, -0.02, 0.0], "saddles": [{"height_A": 0.0, "eV": 0.08}]}, "structures": {"about": "Cartesian positions in Å, from r²SCAN+rVV10, of the guest and then of 24 of the sheet's atoms about its way.", "cell": [[14.737, 0.0, 0.0], [-7.368, 12.762, 0.0], [0.0, 0.0, 14.0]], "empty": ["C -1.17 3.50 0.00", "N 0.00 2.84 0.00", "C -1.22 4.94 0.00", "C 2.45 -2.76 0.00", "N 2.46 -1.42 0.00", "N 2.46 1.42 0.00", "C 3.62 0.74 0.00", "C 1.17 3.50 0.00", "C 2.45 2.76 0.00", "C 3.62 -0.74 0.00", "C 4.89 -1.41 0.00", "C 4.89 1.41 0.00", "C -4.89 -1.41 0.00", "C -4.89 1.41 0.00", "C -3.62 0.74 0.00", "C -2.45 -2.76 0.00", "C -1.17 -3.50 0.00", "C -3.62 -0.74 0.00", "N -2.46 -1.42 0.00", "N -2.46 1.42 0.00", "C -3.67 3.53 0.00", "C -2.45 2.76 0.00", "N 0.00 -2.84 0.00", "C 1.17 -3.50 0.00"], "well_before_the_top": ["Ne -0.01 0.01 1.64", "C -1.17 3.51 0.00", "N 0.00 2.84 0.00", "C -1.22 4.94 0.00", "C 2.45 -2.76 0.00", "N 2.46 -1.42 0.00", "N 2.46 1.42 0.00", "C 3.62 0.74 0.00", "C 1.17 3.51 0.00", "C 2.45 2.76 0.00", "C 3.62 -0.74 0.00", "C 4.89 -1.41 0.00", "C 4.89 1.41 0.00", "C -4.89 -1.41 0.00", "C -4.89 1.41 0.00", "C -3.62 0.74 0.00", "C -2.45 -2.76 0.00", "C -1.17 -3.51 0.00", "C -3.62 -0.74 0.00", "N -2.46 -1.42 0.00", "N -2.46 1.42 0.00", "C -3.67 3.53 0.00", "C -2.45 2.76 0.00", "N 0.00 -2.84 0.00", "C 1.17 -3.51 0.00"], "top_of_the_path": ["Ne 0.00 0.00 0.00", "C -1.17 3.51 0.00", "N 0.00 2.84 0.00", "C -1.22 4.94 0.00", "C 2.45 -2.76 0.00", "N 2.46 -1.42 0.00", "N 2.46 1.42 0.00", "C 3.62 0.74 0.00", "C 1.17 3.51 0.00", "C 2.45 2.76 0.00", "C 3.62 -0.74 0.00", "C 4.89 -1.41 0.00", "C 4.89 1.41 0.00", "C -4.89 -1.41 0.00", "C -4.89 1.41 0.00", "C -3.62 0.74 0.00", "C -2.45 -2.76 0.00", "C -1.17 -3.51 0.00", "C -3.62 -0.74 0.00", "N -2.46 -1.42 0.00", "N -2.46 1.42 0.00", "C -3.67 3.53 0.00", "C -2.45 2.76 0.00", "N 0.00 -2.84 0.00", "C 1.17 -3.51 0.00"]}, "run_times": ["r²SCAN+rVV10 relaxations of the perfect sheet's unit in VASP, at eight lattice constants (2 atoms): 292 s on 8 vCPUs (AMD EPYC).", "r²SCAN+rVV10 relaxation in VASP, with any trials of other spin states, 5 runs (66 to 67 atoms): 354 to 1,258 s each on 16 vCPUs (AMD EPYC, Intel Xeon).", "a search for resting places and paths, by the learned potential PET-MAD-S 1.6 (67 atoms): 111 s on 8 vCPUs (Intel Xeon).", "r²SCAN+rVV10 relaxation of one image across its path, in VASP, 12 runs (67 atoms): 197 to 417 s each on 16 vCPUs (AMD EPYC, Intel Xeon).", "r²SCAN+rVV10 search for a saddle in VASP, with the guest's vibrations and any trials of other spin states there (67 atoms): 1,101 s on 16 vCPUs (AMD EPYC).", "single points in VASP, with any trials of other spin states, by r²SCAN+rVV10, rev-vdW-DF2, RPBE+D3(0), 3 runs (66 to 67 atoms): 1,938 to 3,566 s each on 16 vCPUs (AMD EPYC, Intel Xeon).", "single points in VASP, with any trials of other spin states, by r²SCAN+rVV10, HSE06+D3(BJ), 3 runs (66 to 67 atoms): 1,317 to 1,543 s each on 32 vCPUs (AMD EPYC, Intel Xeon).", "single points in VASP, with any trials of other spin states, by r²SCAN+rVV10 (66 atoms): 390 s on 16 vCPUs (AMD EPYC).", "single points in VASP, with any trials of other spin states, by r²SCAN+rVV10, rev-vdW-DF2, RPBE+D3(0) (1 atoms): 257 s on 8 vCPUs (AMD EPYC).", "single points in VASP, with any trials of other spin states, by r²SCAN+rVV10, HSE06+D3(BJ) (1 atoms): 100 s on 8 vCPUs (AMD EPYC).", "single points in VASP, with any trials of other spin states, by r²SCAN+rVV10 (1 atoms): 58 s on 8 vCPUs (AMD EPYC)."]}